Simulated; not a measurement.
{"formula": "YPSe3S", "space_group": "P-1", "property": "point defect", "of": {"defect": "interstitial Se"}, "method": {"name": "r²SCAN+rVV10 supercell at one k-point, searched from several starting structures in PBEsol, corrected for its size, and set against HSE06's band edges", "program": "VASP 6.6.1, with our DFT code for the band edges and the permittivity, and pydefect 0.10.1 for the correction"}, "notes": ["Charges from +4 to −2 were calculated, in a supercell of 48 atoms whose images lie 11.0 Å apart. There, at one mean-value k-point, away from Γ, VASP relaxed 32 defect structures with PBEsol, and then, with r²SCAN+rVV10, the best at each charge that the defect held. A relaxation stops, often at its first step in the second functional, once it is predicted to gain under 4 meV more in the first or 8 meV in the second, and that gain is counted. One that runs out of steps may have up to 50 meV left. The size correction (after Kumagai and Oba) uses a static permittivity of 5.5 to 10.8 by axis.", "Each charge's spin was chosen at a k-point that splits degenerate levels, and in PBEsol unless another came close there, so a higher one may be the true one. Only its likeliest places were calculated, so a lower one may have been missed. Only the nearest neighbours are listed, so longer bonds may be left out.", "The remaining notes are on the crystal's structure and ground state.", "The gap in r²SCAN+rVV10 is typically 20 to 30% too narrow, by our tests."], "caution": "Some of these results are doubtful; see the notes after them.", "structure": {"cell": {"a": 6.664, "b": 6.819, "c": 7.162, "alpha": 84.92, "beta": 88.39, "gamma": 80.21}, "sites": [["Y", "2i", 0.2122, 0.1963, 0.0662], ["P", "2i", 0.3076, 0.7704, 0.7986], ["Se", "2i", 0.0753, 0.0421, 0.7341], ["Se", "2i", 0.1225, 0.533, 0.7679], ["Se", "2i", 0.4276, 0.2614, 0.3846], ["S", "2i", 0.3949, 0.7772, 0.0727]], "relaxed_in": "r²SCAN+rVV10", "starting_structure": "a calculated one from the Open Quantum Materials Database"}, "values": {"stable_charges": null, "transition_levels": null, "formation_energy_with_fermi_level_at_valence_band_top_eV": null, "formation_energy_with_fermi_level_in_mid_gap_eV": null}, "ground_state": {"method": "r²SCAN+rVV10", "program": "our DFT code", "energy_above_hull_meV_per_atom": 15, "magnetic_order": "none"}, "notes_on_the_results": {"notes": ["The band edges are HSE06's, by our DFT code, 2.1 eV apart. Aligned by the mean electrostatic potential, HSE06's valence-band top lies 0.30 eV below r²SCAN+rVV10's, and its conduction-band bottom 0.27 eV above r²SCAN+rVV10's, whose gap is 1.58 eV with the supercell's settings. Unless it is said below, a deep level stays put while those edges move, so its depth changes by that edge's shift.", "The defect's levels aren't settled, since at a charge of +4 the whole cell rearranged. Started from the same rearrangement, the perfect supercell gains nothing that matters in PBEsol, so the rearrangement is the defect's own, and reaches too far for this cell.", "The study goes on without counting those runs of the defect, so none of the numbers below is settled. As the Fermi level rises through the gap, the defect's charge goes from +2 to +1, then 0. (+2/+1) lies 0.14 eV above the valence-band top and 2.01 eV below the conduction-band bottom. (+1/0) lies 0.84 eV above the valence-band top and 1.31 eV below the conduction-band bottom.", "At a charge of 0, it has 1 Se at 2.32 Å, and one Se atom has moved 1.2 Å away from it. At a charge of +1, with one unpaired electron and 46% of the atoms' spin on one Se, it has 1 Se at 2.43 Å, 1 S at 2.62 Å and 1 Y at 2.93 Å. At a charge of +2, it has 1 S at 2.25 Å and 1 Se at 2.60 Å.", "Formation energy, not settled: 1.05 eV with the Fermi level in mid-gap (0.07 eV at the valence-band top and 1.05 eV at the conduction-band bottom), under the conditions of growth that favour the defect most, with a chemical potential, counted from the element at 0 K, of 0.00 eV for Se, in equilibrium with elemental Se. Under the conditions that favour it least, it costs 0.17 eV more. These energies put the crystal 15 meV per atom above its competing phases of other formulas, which is within the functional's error, so it is taken as level with them, which narrows the chemical potentials' range or fixes them.", "At a charge of +1 the defect can capture an electron from the conduction-band bottom, which frees 1.31 eV. Its luminescence isn't settled, since its levels aren't, so these numbers are only for information. The atoms then rearrange, by 64.5 amu^½ Å in mass-weighted distance, and give 0.07 eV to phonons, so the emission peaks at 1.24 eV. Of that relaxation, 0.06 eV is the correction for the cell's size, mostly for the ions' polarisation beyond it. The motion and its forces are only those within the cell. An atom moves by 1.5 Å or more, so that distance is too long if a like site lies nearer. They relax too little within the cell for the phonons' energy to be told from noise, but by a classical estimate the band is 0.14 eV wide at half its height at 300 K. The two states' parabolas cross 5.5 eV up, which is the classical barrier to capture without light. Any error in HSE06's gap passes into these energies.", "At a charge of +4, +2 and 0 at least one starting structure didn't settle, or rearranged the whole cell, and is left out. That near the valence-band top, and at so high a charge, (+2/+1) may not lie in the gap at all, given the error of the correction for the cell's size.", "These further numbers aren't settled. Another state at a charge of +4 isn't counted, since the whole cell rearranged. If it is counted, then by r²SCAN+rVV10's own states, at +4, +3, +2, +1, 0, −1 and −2, the uncounted state at a charge of +4 misses being stable by 0.40 eV.", "The remaining notes are on the crystal's structure and ground state.", "Another structure of this formula, one from OQMD in space group P-1 too but with its atoms arranged differently, lies 13 meV per atom below the crystal."], "on_the_method": {"known_error": "This sort of defect wasn't checked systematically, but donors' levels deeper than 0.1 eV were 0.4 eV from measured ones on average, and anion vacancies' 0.6 eV; formation energies were 0.5 eV off for Schottky and Frenkel pairs, nearly all in halides, and a like calculation of neutral oxygen vacancies was 0.8 eV off."}}, "run_times": {"this_property": ["Our DFT code, r²SCAN single point (12 atoms, 36 k-points): 11 s on 4 vCPUs (AMD EPYC).", "Our DFT code, r²SCAN single point (12 atoms, 140 k-points): 12 s on 16 vCPUs (AMD EPYC).", "Our DFT code, r²SCAN single point with band energies, 2 runs (12 atoms, 36 k-points): 9 s (bands at 66 k-points) and 17 s (bands at 126 k-points) on 16 vCPUs (AMD EPYC).", "Our DFT code, r²SCAN single point with band energies, 3 runs (12 atoms): from 16 s (60 k-points, bands at 4 k-points) to 18 s (36 k-points, bands at 15 k-points) on 4 vCPUs (AMD EPYC), summing to 51 s.", "Our DFT code, HSE06 single point with band energies (12 atoms, 36 k-points, bands at 5 k-points): 3.5 min on 16 vCPUs (AMD EPYC).", "Our DFT code, r²SCAN DFPT Γ-point phonons, permittivity and Born charges with their ground state (12 atoms, 48 k-points, further k-points of its own for the field's response): 71 s on 16 vCPUs (Intel Xeon).", "pydefect, finite-size charge corrections, 32 runs: 2 to 3 s each on 4 vCPUs (AMD EPYC), summing to 82 s.", "Its runs, timed or not, include those on the perfect crystal, and any on an element, but not those behind its hull of competing phases."]}}